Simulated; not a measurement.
{"formula": "Ti3Mn2Ag", "space_group": "P4/mmm", "property": "optical response and colour of a metal", "method": {"name": "r²SCAN", "program": "dft", "known_error": "In our tests on 21 metals, its reflectance near 633 nm missed the measured one by 4 percentage points in the median, but by 19 to 28 in copper, TiN and AuAl₂, and in an earlier test by 38 in VN."}, "notes": ["The spectrum is that of independent particles, without local fields or spin–orbit coupling. The free electrons' damping isn't calculated, but taken as 0.1 eV. The transitions between bands are smeared by 0.1 eV, and their lifetimes, which would smooth peaks and dips, are left out.", "A reflectance is a flat surface's at normal incidence, and the colour is that of its mirror reflection in daylight. They and ε are means over polarisations. The film is free-standing and has that mean ε, and the sunlight is AM1.5G. The sphere is far smaller than the wavelength, and a value for a range is a mean over photon energy. The dip is the lowest clear local minimum from 390 to 750 nm, and its place is only rough.", "The lowest plasmon is taken as the first energy at which ε₁ rises through zero with an ε₂ under 2, or under 5 if that zero is sharp. The strongest peak of energy loss can lie far higher. Over 8 eV ε₁ often grazes zero, so the plasmon can be many eV wide, and another zero could have counted. Its energy hasn't been tested against measurement."], "structure": {"cell": {"a": 2.984, "c": 9.746}, "sites": [["Ti", "1a", 0, 0, 0], ["Ti", "2g", 0, 0, 0.2939], ["Mn", "2h", 0.5, 0.5, 0.1573], ["Ag", "1d", 0.5, 0.5, 0.5]], "relaxed_in": "r²SCAN", "starting_structure": "a calculated one from the Open Quantum Materials Database"}, "values": {"unscreened_plasma_energy_of_free_electrons_eV": 3.48, "least_unscreened_plasma_energy_over_polarisations_eV": 3.43, "polarisation_of_plasmon_and_onset": "none, as they are those of the mean ε", "lowest_plasmon_eV": 11.1, "interband_onset_eV": null, "reflectance_percent": {"450 nm": 59, "550 nm": 60, "633 nm": 54, "650 nm": 53}, "permittivity_at_633_nm": {"ε1": 16, "ε2": 28}, "dip_in_reflectance": {"wavelength_nm": 690, "reflectance_percent": 52}, "interband_ε2": {"0.5 eV": 55, "0.75 eV": 37, "1 eV": 31, "1.25 eV": 33, "1.5 eV": 30, "2 eV": 29, "3 eV": 23, "5 eV": 8.4}, "colour_CIELAB": {"L*": 81, "a*": -3, "b*": 0, "C*": 3}, "sunlight_absorbed_by_an_opaque_piece_percent": 42, "daylight_through_a_10_nm_film_percent": 12, "width_of_hyperbolic_range_eV": 0.0, "absorption_of_a_small_sphere_in_water_um2_per_um3": {"400 to 700 nm": 8.7, "700 to 1350 nm": 4.0}, "mean_interband_ε2_from_800_to_2500_nm": 36}, "ground_state": {"method": "r²SCAN", "program": "dft", "energy_above_hull_meV_per_atom": 21, "magnetic_order": "none"}, "notes_on_the_results": {"notes": ["The free electrons' plasma energy is 3.48 eV (3.4 across c and 3.6 along c). The mean ε₁ first rises through zero at 0.43 eV, but with an ε₂ of 62 that is too damped to count as a plasmon. The lowest zero that is sharp, or has little loss, is the plasmon at 11.10 eV.", "Up to 8 eV, the mean ε₂ of the transitions between bands has local peaks of 58 at 0.6 eV and 36 at 2.2 eV. It is already over 1 at 0.3 eV, the lowest energy that is looked at, so no onset is given. A clear window, in which it stays under 1 just above the plasmon, is looked for only where the plasmon lies under 5 eV.", "At 633 nm, depending on the polarisation, it reflects 56% across c and 50% along c, a contrast of 6 points.", "The absorption of a small sphere of it in water has no strong, clear peak between 0.5 and 5 eV, but rises to 55 μm² per μm³ by 5 eV. The sphere's plasmon needs ε₁ near −3.5 and a small ε₂.", "From 0.55 eV to 1.23 eV, ε₁ is negative for one polarisation and positive for another, and that is the widest of several such stretches. But to count as hyperbolic it has to be larger in size than ε₂ in both, and no such range is 0.05 eV wide. Within that stretch it comes nearest at 0.77 eV, where ε is 12 + 32i across c and −18 + 50i along c."]}, "run_times": {"this_property": ["r²SCAN single point with independent-particle optics (6 atoms, 726 k-points, 53 empty bands): 7.5 min on 4 vCPUs (AMD EPYC)."]}}